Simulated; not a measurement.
{"formula": "Cs3InO3", "space_group": "P2_1/c", "property": "band gap under pressure", "method": {"name": "r²SCAN+rVV10, from cells of slightly less and more volume with the shape and atoms relaxed, at 0 K", "program": "our DFT code", "known_error": "In our tests of r²SCAN on nine mostly stiff crystals without moments, the gap's dE/d ln V was on average 1.0 eV from the measured one and its dE/dP 7 meV per GPa, though a soft crystal's error per GPa can be many times that."}, "notes": ["The remaining notes are on the crystal's structure and ground state.", "The gap in r²SCAN+rVV10 is typically 20 to 30% too narrow, by our tests."], "structure": {"cell": {"a": 8.149, "b": 7.226, "c": 11.713, "beta": 95.13}, "sites": [["Cs", "4e", 0.045, 0.1184, 0.1558], ["Cs", "4e", 0.3524, 0.1709, 0.9294], ["Cs", "4e", 0.3751, 0.6789, 0.8063], ["In", "4e", 0.1565, 0.5833, 0.0676], ["O", "4e", 0.0991, 0.0528, 0.4077], ["O", "4e", 0.2497, 0.6596, 0.5412], ["O", "4e", 0.2901, 0.0617, 0.6928]], "relaxed_in": "r²SCAN+rVV10", "starting_structure": "a calculated one from the Materials Project"}, "values": {"gap_slope_with_pressure_meV_per_GPa": 111, "gap_slope_with_log_volume_eV": -3.86, "least_direct_gap_slope_with_log_volume_eV": -3.91, "hydrostatic_bulk_modulus_GPa": 34.6}, "ground_state": {"method": "r²SCAN+rVV10", "program": "our DFT code", "energy_above_hull_meV_per_atom": 0, "band_gap_eV": 2.82, "magnetic_order": "none"}, "notes_on_the_results": {"notes": ["With 2% less and more volume (steps of 0.02 in ln V), and the shape and atoms relaxed, the pressure changes by +0.73 and −0.66 GPa, which is a bulk modulus of 34.6 GPa. Each 1% of volume changes a by 0.16%, b by 0.53% and c by 0.32%, and the angles too.", "The r²SCAN+rVV10 gap changes by +78 meV when squeezed and by −77 meV when stretched, so dE/d ln V is −3.86 eV and dE/dP is 111.5 meV per GPa.", "The least direct gap changes by +79 meV when squeezed and by −78 meV when stretched, so its dE/d ln V is −3.91 eV and its dE/dP is 112.9 meV per GPa.", "The remaining notes are on the crystal's structure and ground state.", "An estimate puts this formula's other structure higher. It rests on a stored DFT result in ABINIT's r²SCAN, shifted by a fit to the scale of our DFT code's r²SCAN+rVV10. Only the shift depends on a structure that a learned potential relaxed."]}, "run_times": {"this_property": ["Our DFT code, r²SCAN+rVV10 relaxation in a fixed cell, 7 runs (28 atoms, 60 k-points): from 17 s (1 step) to 44 s (4 steps) on 16 vCPUs (AMD EPYC), summing to 4.3 min.", "Our DFT code, r²SCAN+rVV10 single point with band energies, 3 runs (28 atoms, 18 k-points): from 16 s (bands at 23 k-points) to 19 s (bands at 39 k-points) on 16 vCPUs (AMD EPYC), summing to 52 s.", "Together these used 83 vCPU-minutes."]}}